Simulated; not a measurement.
{"formula": "CaGaO(BO3)", "space_group": "Ccc2", "property": "point defect", "of": {"defect": "O vacancy", "site": ["O", "8d", 0.1528, 0.3701, 0.7333]}, "method": {"name": "DD-RSH-CAM supercell at one k-point, with the atoms held where r²SCAN left them after a search in PBEsol, and corrected for its size", "program": "VASP 6.6.1, with our DFT code for the band gap and the permittivities, and pydefect 0.10.1 for the correction", "known_error": "Seven anion vacancies' levels were 0.2 eV from measured ones on average."}, "notes": ["Only the nearest neighbours are listed, so longer bonds may be left out.", "In our tests on nine oxides of Zn, Cd or main-group metals, DD-RSH-CAM's gap was always wider than the measured one, by 0.7 eV on average. So this gap may be too wide, and levels may lie nearer one edge or both than is given.", "The remaining notes are on the crystal's structure and ground state.", "The gap in r²SCAN is typically 20 to 30% too narrow, by our tests."], "caution": "Some of these results are doubtful; see the notes after them.", "structure": {"cell": {"a": 8.302, "b": 15.485, "c": 5.846}, "sites": [["Ca", "8d", 0.1421, 0.0909, 0], ["Ga", "8d", 0.0178, 0.2941, 0.2731], ["B", "8d", 0.24, 0.3917, 0.5401], ["O", "8d", 0.0368, 0.2288, 0.0182], ["O", "8d", 0.129, 0.0569, 0.5735], ["O", "8d", 0.1528, 0.3701, 0.7333], ["O", "8d", 0.1971, 0.3641, 0.3229]], "relaxed_in": "r²SCAN", "starting_structure": "a measured one from the Crystallography Open Database"}, "values": {"host_band_gap_eV": 8.35, "stable_charges": [2, 0], "further_charges_may_be_stable": true, "transition_levels": [{"charges": "+2/0", "above_valence_band_eV": 5.28, "below_conduction_band_eV": 3.07}]}, "ground_state": {"method": "r²SCAN", "program": "our DFT code", "energy_above_hull_meV_per_atom": 10, "magnetic_order": "none"}, "notes_on_the_results": {"notes": ["Charges from +2 to 0 were calculated, in a supercell of 84 atoms whose images lie 10.2 Å apart. There, at one mean-value k-point, away from Γ, VASP relaxed eight defect structures with PBEsol, and then, with r²SCAN, the best at each charge that the defect held. A relaxation stops, often at its first step in the second functional, once it is predicted to gain under 4 meV more in the first or 8 meV in the second, and that gain is counted. One that runs out of steps may have up to 50 meV left. The size correction (after Kumagai and Oba) uses a static permittivity of 5.7 to 8.0 by axis. Of three sites it is on the one that is lowest at a charge of +2, by 0.29 and 2.21 eV in PBEsol. Its other charges were started only there, and on another site its levels may differ. Of the four sites that O has, only three were calculated.", "VASP then ran DD-RSH-CAM on three of the defect's structures and on the perfect cell, with the atoms held. Those are the states that were stable in r²SCAN or might become so, and the hybrid hasn't tested any other charge. The valence-band top is the perfect cell's highest level, moved by r²SCAN's step from its k-point to the true top, and the gap of 8.3 eV is DD-RSH-CAM's by our DFT code. DD-RSH-CAM's share of exact exchange falls from 100% at short range to 37% at long range, which is the inverse of the crystal's electronic permittivity, and is half way between at 0.3 Å.", "As the Fermi level rises through the gap, the defect's charge goes from +2 to 0. (+2/0) lies 5.28 eV above the valence-band top and 3.07 eV below the conduction-band bottom. It takes more than one electron at once (negative U), and there the charge +1 lies 0.85 eV higher. No negative state was found to be stable in the gap.", "Counting from the valence-band top, the study from r²SCAN's energies, in HSE06's gap of 5.9 eV, has (+2/0) at 3.25 eV. That puts (+2/0) 2.61 eV below HSE06's conduction-band bottom.", "At a charge of +2, one B atom nearby moves 1.1 Å away from the site, and then has 3 O at 1.34 to 1.50 Å. At a charge of 0, its nearest B (at first 1.38 Å away) moves about 0.15 Å inwards.", "At a charge of 0, DD-RSH-CAM leaves a force of 0.9 eV/Å, net of any in the perfect cell, on an atom, so that state might gain up to some tenths of an eV by relaxing.", "No run was made at a negative charge, since the search stops where PBEsol shows no level of the defect's own for more electrons, so such a state isn't ruled out."]}, "run_times": {"this_property": ["Our DFT code, r²SCAN DFPT permittivity and Born charges with their ground state (28 atoms, 24 k-points, further k-points of its own for the field's response): 76 s on 4 vCPUs (Intel Xeon 6975P-C).", "Our DFT code, RPA@r²SCAN dielectric matrix at one q-point with its ground state (28 atoms, 2 k-points, 1,568 empty bands, 150 eV screening cutoff): 47 s on 16 vCPUs (AMD EPYC).", "Our DFT code, DD-RSH-CAM single point (28 atoms, 24 k-points): 2.1 min on 16 vCPUs (AMD EPYC).", "Our DFT code, DD-RSH-CAM's screened stand-in single point with band energies (28 atoms, 24 k-points, bands at 1 k-point): 2.5 min on 16 vCPUs (AMD EPYC).", "Our DFT code, r²SCAN single point (28 atoms, 24 k-points): 9 s on 4 vCPUs (Intel Xeon 6975P-C).", "Our DFT code, HSE06 single point with band energies (28 atoms, 24 k-points, bands at 1 k-point): 1.7 min on 16 vCPUs (AMD EPYC).", "Our DFT code, r²SCAN single point with band energies (28 atoms, 48 k-points, bands at 4 k-points): 30 s on 4 vCPUs (AMD EPYC).", "Our DFT code, r²SCAN DFPT Γ-point phonons, permittivity and Born charges with their ground state (28 atoms, 24 k-points, further k-points of its own for the field's response): 82 s on 16 vCPUs (AMD EPYC).", "pydefect, finite-size charge corrections, 10 runs: 2 to 3 s each on 4 vCPUs, summing to 24 s.", "Its runs, timed or not, include those on the perfect crystal, and the semilocal search for the defect's structures."]}}